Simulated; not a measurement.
{"formula": "PtSnSe4", "space_group": "P2/m", "property": "relaxed structure and formation energy", "method": {"name": "r²SCAN+rVV10", "program": "dft", "known_error": "On layered crystals in our tests, it missed measured formation enthalpies by 0.08 eV per atom and volumes by 1.9% on average. Its competing phases and elements may have used one too. Put on one zero, their energies agreed within 0.13 meV per atom in nine of ten, but about one magnetic run in fifty ended in another state."}, "notes": ["The values with spin–orbit coupling rest on a further run, with no atom moved. All the others leave it out.", "The hull is built from a list of measured and predicted phases of these elements, in the same method. Most of those were relaxed by a learned potential and then loosely by DFT, which in a few left the potential's cell as it was.", "In our tests the cohesive energies of 22 transition metals missed by 0.4 eV per atom on average, and a compound carries its elements' errors in proportion.", "A label such as Se1 counts that element's sites, in the structure's order.", "The formation energy is relative to fcc Pt, grey Sn and trigonal Se."], "caution": "Some of these results are doubtful; see the notes after them.", "values": {"formation_energy_eV_per_atom": -0.458, "energy_above_hull_meV_per_atom": 13, "cohesive_energy_eV_per_atom": 3.86, "band_gap_eV": 0.53, "gap_is_direct": false, "least_direct_gap_eV": 0.9, "density_g_per_cm3": 7.34, "volume_Å3_per_atom": 23.75, "magnetic_order": "none", "formation_energy_with_spin_orbit_eV_per_atom": -0.453, "band_gap_with_spin_orbit_eV": 0.51, "least_direct_gap_with_spin_orbit_eV": 0.88, "dimensions_of_bonding": 2, "is_polar": false, "nearest_neighbours_Å": {"Pt–Se": 2.53, "Sn–Se": 2.67}, "neighbours": {"Pt": "6 Se at 2.53 Å [PtSe₆ octahedron, angles 83 to 97°]", "Sn": "6 Se (2 at 2.67 and 4 at 2.71 Å) [SnSe₆ octahedron, angles 84 to 96°]", "Se1": "1 Pt at 2.53 Å and 2 Sn at 2.71 Å", "Se2": "2 Pt at 2.53 Å and 1 Sn at 2.67 Å"}, "shortest_distances_of_other_pairs_Å": {"Pt–Sn": 3.77, "Pt–Pt": 3.78, "Sn–Sn": 3.78}, "lowest_mixture_of_other_formulas": [{"formula": "Pt2SnSe6", "space_group": "C2/m", "share_of_atoms": 0.75, "formation_energy_eV_per_atom": -0.461, "structure_is_by_analogy": true}, {"formula": "SnSe2", "space_group": "P-3m1", "share_of_atoms": 0.25, "formation_energy_eV_per_atom": -0.443, "structure_is_from": "the Materials Project"}], "energy_above_that_mixture_meV_per_atom": -2}, "structure": {"cell": {"a": 6.519, "b": 3.78, "c": 5.784, "beta": 91.2}, "sites": [["Pt", "1a", 0, 0, 0], ["Sn", "1e", 0.5, 0.5, 0], ["Se", "2m", 0.3171, 0, 0.2601], ["Se", "2n", 0.1432, 0.5, 0.763]], "relaxed_in": "r²SCAN+rVV10", "before_relaxation": {"source": "a calculated one from the Open Quantum Materials Database", "space_group": "P2/m", "cell": {"a": 6.586, "b": 3.807, "c": 7.067, "beta": 107.06}, "sites": [["Pt", "1a", 0, 0, 0], ["Sn", "1e", 0.5, 0.5, 0], ["Se", "2m", 0.381, 0, 0.224], ["Se", "2n", 0.0804, 0.5, 0.7943]]}}, "notes_on_the_results": {"notes": ["DFT reaches this structure both by itself and after a learned potential has taken the relaxation's first steps. No distortion of lower symmetry was looked for, except any that an order of spins or orbitals brings, so the crystal may be unstable against one.", "With a gap as narrow as this crystal's, r²SCAN+rVV10 can put the wrong valley lowest, as it does in Ge.", "The crystal's relaxation moved far from the starting structure.", "Through its 6 Se, Pt shares edges with 2 Pt and 4 Sn. Through its 6 Se, Sn shares edges with 4 Pt and 2 Sn.", "The strongest bonds, judged by their lengths, form layers, and the shortest contact between those is Se–Se at 3.54 Å.", "The crystal lies 13 meV per atom above another structure of this formula, one from our own calculations in space group P-1. That structure has a formation energy of −0.472 eV per atom and 24.3 Å³ per atom, and is listed with 12 atoms in its primitive cell. On its own mesh of k-points, that structure's gap is 1.0 eV in r²SCAN+rVV10 (a full calculation, which looks between those k-points, may find it up to 1 eV narrower, or closed).", "No moments survive from a start with parallel spins.", "The band gap is indirect, from Γ to a point near k = (0.2, 0.28, −0.18). The least direct gap lies at Γ. Here k is in the reciprocal axes of the conventional cell.", "At its size, the gap in r²SCAN+rVV10 is typically 20 to 40% too narrow, by our tests, and can be under half the real one."]}, "run_times": {"relaxation_and_ground_state": ["The learned potential PET-MAD, first guess at the structure, which DFT may not use (6 atoms): 26 s on 4 vCPUs (AMD EPYC).", "r²SCAN+rVV10 single point, 5 runs (6 atoms): from 8 s (90 k-points) to 22 s (384 k-points) on 4 vCPUs (AMD EPYC), summing to 73 s.", "r²SCAN+rVV10 relaxation, 2 runs (6 atoms): 12 s (128 k-points, 7 steps) and 17 s (280 k-points, 6 steps) on 16 vCPUs (AMD EPYC).", "r²SCAN+rVV10 relaxation, 2 runs (6 atoms): 15 s (60 k-points, 6 steps) and 17 s (54 k-points, 8 steps) on 4 vCPUs (AMD EPYC).", "r²SCAN+rVV10 single point with band energies (6 atoms, 168 k-points, bands at 223 k-points): 13 s on 16 vCPUs (AMD EPYC).", "r²SCAN+rVV10 single point with band energies, 3 runs (6 atoms, 168 k-points): from 13 s (bands at 17 k-points) to 15 s (bands at 45 k-points) on 4 vCPUs (AMD EPYC), summing to 41 s.", "r²SCAN+rVV10+SOC single point with band energies (6 atoms, 90 k-points, bands at 12 k-points): 10 s on 16 vCPUs (AMD EPYC).", "Together these used 25 vCPU-minutes."]}}